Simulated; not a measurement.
{"series": "Guests in place of Al at 0.0 and 5.4 Å in Al₃Ti(110)", "what_changes": "the guest", "about": "These values are gathered from the members' own records, and the series may have further members that aren't given here. A pair of members is compared in the methods that have both. The methods disagree on it if two put it in opposite orders, each by more than any stated margin, and it's otherwise too close to tell if one is within that margin. Signs are counted likewise. A percentage is null where the mean size is within the margin. Agreement between methods doesn't show that they're right.", "quantities": [{"quantity": "the formation energy at the inner site, in eV", "methods_and_checks": ["Plane-wave PAW DFT in VASP 6.6.1, with its usual datasets at 450 eV. rev-vdW-DF2 made the structures, from the proposals of the learned potential PET-MAD. RPBE, BEEF-vdW and r²SCAN+rVV10 are single points on those, with all lengths scaled to each one's own lattice. The face is an ideal one, in a small cell with no other defect, and energies are electronic unless they say otherwise. The outer site is that element's outermost, and the inner one the deepest that was calculated on the same sublattice, each with its depth under the face's outermost atoms. B, C, N, O, P, S, the halogens, Ga, As, In and Sb are counted from their hydrides less H2, H from H2, Mn from its free atom, and the rest from their solids. Our check against measurements, mostly quoted ones, had only lone atoms in pure metals, with no halogen and only two on a lattice site. It added the interstitials' zero-point energies. For the deepest H's energy against the enthalpy of solution in the bulk, in 14 cases (H), rev-vdW-DF2 was off by a mean 0.11 eV (24% of their mean size), and by 21% in the changes between them, which met our mark. The first figure is 42% in RPBE, 52% in BEEF-vdW and 23% in r²SCAN+rVV10. For the face's state against the deepest, beside the enthalpy of segregation, in 15 cases (C, S, Si and H), rev-vdW-DF2 was off by a mean 0.29 eV (23% of their mean size), and by 56% in the changes between them, which missed our mark. The first figure is 25% in RPBE, 25% in BEEF-vdW and 30% in r²SCAN+rVV10. Those on a lattice site were off by 0.70 eV (50%) and 0.75 eV (79%), against measurements that we had marked beforehand as weak."], "members": [{"member": "H", "note": "At 0.0 Å the guest lies 1.8 Å off the site, at the side of the vacancy, whose own cost these energies include. At 5.4 Å the guest lies 1.4 Å off the site, at the side of the vacancy, whose own cost these energies include.", "rev-vdW-DF2": 2.1, "RPBE": 2.22, "BEEF-vdW": 2.37, "r²SCAN+rVV10": 2.32}, {"member": "B"}, {"member": "C", "note": "At 0.0 Å the guest lies 1.3 Å off the site, beside or over the vacancy, rather than in it. At 5.4 Å the guest lies 2.3 Å off the site, beside or over the vacancy, rather than in it.", "rev-vdW-DF2": 3.37, "RPBE": 3.75, "BEEF-vdW": 3.69, "r²SCAN+rVV10": 3.75}, {"member": "N", "note": "At 0.0 Å the guest lies 1.6 Å off the site, beside or over the vacancy, rather than in it. At 5.4 Å the guest lies 2.4 Å off the site, beside or over the vacancy, rather than in it. The state at 1.1 Å isn't the lowest that was found. A structure with one of the film's atoms moved by over 1.5 Å lies 0.19 eV lower, in rev-vdW-DF2 on the structures' mesh, and such structures weren't sought for themselves.", "rev-vdW-DF2": 1.3, "RPBE": 1.86, "BEEF-vdW": 1.73, "r²SCAN+rVV10": 1.59}, {"member": "O", "note": "At 0.0 Å the guest lies 2.0 Å off the site, beside or over the vacancy, rather than in it. At 5.4 Å the guest lies 2.1 Å off the site, beside or over the vacancy, rather than in it. The state at 1.1 Å isn't the lowest that was found. A structure with one of the film's atoms moved by over 1.5 Å lies 0.38 eV lower, in rev-vdW-DF2 on the structures' mesh, and such structures weren't sought for themselves.", "rev-vdW-DF2": 1.36, "RPBE": 1.89, "BEEF-vdW": 1.73, "r²SCAN+rVV10": 1.64}, {"member": "F", "note": "At 0.0 Å the guest lies 1.9 Å off the site, beside or over the vacancy, rather than in it. At 5.4 Å the guest lies 1.1 Å off the site, beside or over the vacancy, rather than in it.", "rev-vdW-DF2": 2.0, "RPBE": 2.43, "BEEF-vdW": 2.25, "r²SCAN+rVV10": 2.24}, {"member": "Mg", "rev-vdW-DF2": 1.1, "RPBE": 1.09, "BEEF-vdW": 1.13, "r²SCAN+rVV10": 1.21}, {"member": "Si", "rev-vdW-DF2": -0.2}, {"member": "P", "RPBE": -0.06}, {"member": "S", "note": "The state at 5.4 Å wasn't fully relaxed, and has a force of 0.06 eV/Å.", "rev-vdW-DF2": -0.05}, {"member": "Cl", "note": "At 0.0 Å the guest lies 1.9 Å off the site, beside or over the vacancy, rather than in it.", "rev-vdW-DF2": 2.04, "RPBE": 2.82, "BEEF-vdW": 2.5, "r²SCAN+rVV10": 2.52}, {"member": "Sc"}, {"member": "Ti"}, {"member": "Ni", "RPBE": 0.4}, {"member": "Zn", "RPBE": 0.5}, {"member": "Ga", "rev-vdW-DF2": -1.48, "BEEF-vdW": -1.27, "r²SCAN+rVV10": -1.54}, {"member": "Ge", "rev-vdW-DF2": -0.09, "RPBE": 0.01, "BEEF-vdW": 0.03, "r²SCAN+rVV10": -0.05}, {"member": "As", "rev-vdW-DF2": -1.08, "RPBE": -0.47, "BEEF-vdW": -0.8}, {"member": "Br", "note": "At 0.0 Å the guest lies 2.0 Å off the site, beside or over the vacancy, rather than in it.", "rev-vdW-DF2": 1.8, "RPBE": 2.61, "BEEF-vdW": 2.31, "r²SCAN+rVV10": 2.27}, {"member": "Zr", "BEEF-vdW": 1.25, "r²SCAN+rVV10": 1.36}, {"member": "Mo", "rev-vdW-DF2": 1.28, "BEEF-vdW": 1.25, "r²SCAN+rVV10": 1.34}, {"member": "Ru", "BEEF-vdW": 0.3}, {"member": "Rh"}, {"member": "Pd", "rev-vdW-DF2": -0.2, "BEEF-vdW": -0.08, "r²SCAN+rVV10": -0.1}, {"member": "Ag"}, {"member": "In", "note": "The state at 4.0 Å wasn't fully relaxed, and has a force of 0.05 eV/Å.", "rev-vdW-DF2": -1.36, "RPBE": -0.86, "BEEF-vdW": -1.07, "r²SCAN+rVV10": -1.33}, {"member": "Sn"}, {"member": "Sb", "rev-vdW-DF2": -1.19, "BEEF-vdW": -0.91, "r²SCAN+rVV10": -1.06}, {"member": "I", "note": "At 0.0 Å the guest lies 2.1 Å off the site, beside or over the vacancy, rather than in it.", "rev-vdW-DF2": 1.66, "RPBE": 2.49, "BEEF-vdW": 2.17, "r²SCAN+rVV10": 2.07}, {"member": "Hf", "rev-vdW-DF2": 1.15, "RPBE": 1.12, "BEEF-vdW": 1.18, "r²SCAN+rVV10": 1.26}, {"member": "Ta", "rev-vdW-DF2": 1.29, "BEEF-vdW": 1.28, "r²SCAN+rVV10": 1.33}, {"member": "W", "rev-vdW-DF2": 1.52, "RPBE": 1.45, "BEEF-vdW": 1.51, "r²SCAN+rVV10": 1.6}, {"member": "Ir", "r²SCAN+rVV10": -0.5}, {"member": "Pt", "BEEF-vdW": -0.7}]}, {"quantity": "the energy at the outer site over that at the inner, in eV", "methods_and_checks": ["Plane-wave PAW DFT in VASP 6.6.1, with its usual datasets at 450 eV. rev-vdW-DF2 made the structures, from the proposals of the learned potential PET-MAD. RPBE, BEEF-vdW and r²SCAN+rVV10 are single points on those, with all lengths scaled to each one's own lattice. The face is an ideal one, in a small cell with no other defect, and energies are electronic unless they say otherwise. The outer site is that element's outermost, and the inner one the deepest that was calculated on the same sublattice, each with its depth under the face's outermost atoms. B, C, N, O, P, S, the halogens, Ga, As, In and Sb are counted from their hydrides less H2, H from H2, Mn from its free atom, and the rest from their solids. Our check against measurements, mostly quoted ones, had only lone atoms in pure metals, with no halogen and only two on a lattice site. It added the interstitials' zero-point energies. For the deepest H's energy against the enthalpy of solution in the bulk, in 14 cases (H), rev-vdW-DF2 was off by a mean 0.11 eV (24% of their mean size), and by 21% in the changes between them, which met our mark. The first figure is 42% in RPBE, 52% in BEEF-vdW and 23% in r²SCAN+rVV10. For the face's state against the deepest, beside the enthalpy of segregation, in 15 cases (C, S, Si and H), rev-vdW-DF2 was off by a mean 0.29 eV (23% of their mean size), and by 56% in the changes between them, which missed our mark. The first figure is 25% in RPBE, 25% in BEEF-vdW and 30% in r²SCAN+rVV10. Those on a lattice site were off by 0.70 eV (50%) and 0.75 eV (79%), against measurements that we had marked beforehand as weak."], "members": [{"member": "H", "note": "At 0.0 Å the guest lies 1.8 Å off the site, at the side of the vacancy, whose own cost these energies include. At 5.4 Å the guest lies 1.4 Å off the site, at the side of the vacancy, whose own cost these energies include.", "rev-vdW-DF2": -1.25, "RPBE": -1.26, "BEEF-vdW": -1.42, "r²SCAN+rVV10": -1.39}, {"member": "B", "rev-vdW-DF2": -0.54, "RPBE": -0.63}, {"member": "C", "note": "At 0.0 Å the guest lies 1.3 Å off the site, beside or over the vacancy, rather than in it. At 5.4 Å the guest lies 2.3 Å off the site, beside or over the vacancy, rather than in it.", "RPBE": -0.4, "BEEF-vdW": -0.6, "r²SCAN+rVV10": -0.5}, {"member": "N", "note": "At 0.0 Å the guest lies 1.6 Å off the site, beside or over the vacancy, rather than in it. At 5.4 Å the guest lies 2.4 Å off the site, beside or over the vacancy, rather than in it. The state at 1.1 Å isn't the lowest that was found. A structure with one of the film's atoms moved by over 1.5 Å lies 0.19 eV lower, in rev-vdW-DF2 on the structures' mesh, and such structures weren't sought for themselves.", "rev-vdW-DF2": -0.2, "RPBE": -0.24, "BEEF-vdW": -0.4, "r²SCAN+rVV10": -0.23}, {"member": "O", "note": "At 0.0 Å the guest lies 2.0 Å off the site, beside or over the vacancy, rather than in it. At 5.4 Å the guest lies 2.1 Å off the site, beside or over the vacancy, rather than in it. The state at 1.1 Å isn't the lowest that was found. A structure with one of the film's atoms moved by over 1.5 Å lies 0.38 eV lower, in rev-vdW-DF2 on the structures' mesh, and such structures weren't sought for themselves.", "rev-vdW-DF2": -1.86, "RPBE": -2.05, "BEEF-vdW": -2.15, "r²SCAN+rVV10": -2.01}, {"member": "F", "note": "At 0.0 Å the guest lies 1.9 Å off the site, beside or over the vacancy, rather than in it. At 5.4 Å the guest lies 1.1 Å off the site, beside or over the vacancy, rather than in it.", "rev-vdW-DF2": -2.57, "RPBE": -2.73, "BEEF-vdW": -2.81, "r²SCAN+rVV10": -2.83}, {"member": "Mg", "rev-vdW-DF2": -0.77, "RPBE": -0.72, "r²SCAN+rVV10": -0.8}, {"member": "Si", "rev-vdW-DF2": -0.08, "RPBE": -0.16, "r²SCAN+rVV10": -0.17}, {"member": "P", "RPBE": -0.7, "BEEF-vdW": -0.69, "r²SCAN+rVV10": -0.73}, {"member": "S", "note": "The state at 5.4 Å wasn't fully relaxed, and has a force of 0.06 eV/Å.", "RPBE": -1.36, "BEEF-vdW": -1.37, "r²SCAN+rVV10": -1.4}, {"member": "Cl", "note": "At 0.0 Å the guest lies 1.9 Å off the site, beside or over the vacancy, rather than in it.", "rev-vdW-DF2": -2.56, "RPBE": -2.95, "BEEF-vdW": -2.91, "r²SCAN+rVV10": -2.97}, {"member": "Sc", "rev-vdW-DF2": -0.58, "RPBE": -0.67, "BEEF-vdW": -0.69, "r²SCAN+rVV10": -0.76}, {"member": "Ti", "BEEF-vdW": 0.29}, {"member": "Ni", "rev-vdW-DF2": 0.1, "RPBE": 0.05, "BEEF-vdW": 0.01, "r²SCAN+rVV10": 0.15}, {"member": "Zn", "RPBE": -0.29, "r²SCAN+rVV10": -0.18}, {"member": "Ga", "rev-vdW-DF2": -0.24, "BEEF-vdW": -0.34}, {"member": "Ge", "r²SCAN+rVV10": -0.44}, {"member": "As", "rev-vdW-DF2": -0.65}, {"member": "Br", "note": "At 0.0 Å the guest lies 2.0 Å off the site, beside or over the vacancy, rather than in it.", "rev-vdW-DF2": -2.44, "RPBE": -2.83, "BEEF-vdW": -2.83, "r²SCAN+rVV10": -2.82}, {"member": "Zr", "rev-vdW-DF2": -0.11, "RPBE": -0.22, "BEEF-vdW": -0.23, "r²SCAN+rVV10": -0.26}, {"member": "Mo", "rev-vdW-DF2": 0.71, "RPBE": 0.6, "BEEF-vdW": 0.59}, {"member": "Ru", "rev-vdW-DF2": 0.42, "RPBE": 0.3}, {"member": "Rh", "rev-vdW-DF2": 0.15, "RPBE": 0.03, "BEEF-vdW": -0.01, "r²SCAN+rVV10": 0.16}, {"member": "Pd", "rev-vdW-DF2": -0.1, "BEEF-vdW": -0.3, "r²SCAN+rVV10": -0.12}, {"member": "Ag", "rev-vdW-DF2": -0.44, "RPBE": -0.63, "BEEF-vdW": -0.7, "r²SCAN+rVV10": -0.47}, {"member": "In", "note": "The state at 4.0 Å wasn't fully relaxed, and has a force of 0.05 eV/Å.", "rev-vdW-DF2": -0.75, "RPBE": -0.87, "BEEF-vdW": -0.93, "r²SCAN+rVV10": -0.8}, {"member": "Sn", "rev-vdW-DF2": -0.77, "BEEF-vdW": -0.94, "r²SCAN+rVV10": -0.86}, {"member": "Sb", "rev-vdW-DF2": -0.98, "r²SCAN+rVV10": -1.13}, {"member": "I", "note": "At 0.0 Å the guest lies 2.1 Å off the site, beside or over the vacancy, rather than in it.", "rev-vdW-DF2": -2.34, "RPBE": -2.71, "BEEF-vdW": -2.72, "r²SCAN+rVV10": -2.64}, {"member": "Hf", "rev-vdW-DF2": 0.18, "RPBE": 0.08, "BEEF-vdW": 0.08}, {"member": "Ta", "rev-vdW-DF2": 0.82, "BEEF-vdW": 0.75, "r²SCAN+rVV10": 0.86}, {"member": "W", "rev-vdW-DF2": 1.01, "RPBE": 0.93, "BEEF-vdW": 0.94}, {"member": "Ir", "RPBE": 0.22, "BEEF-vdW": 0.2}, {"member": "Pt", "rev-vdW-DF2": 0.06, "RPBE": -0.1, "r²SCAN+rVV10": 0.04}]}]}